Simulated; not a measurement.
{"formula": "Hf5Si3N", "space_group": "P6_3/mcm", "property": "orbital make-up of the electronic states", "method": {"name": "r²SCAN, with Löwdin's projections of the states", "program": "our DFT code", "known_error": "In our tests on 61 crystals, our DFT code and VASP agreed within 0.05 eV on a centre and 1 point on a share nine times in ten, but another choice of orbitals often changes a share by 10 to 60% of itself, and typically moves a centre by 0.1 eV, or by 0.3 for an early metal's d and 0.7 for a metal's p."}, "notes": ["Our DFT code projects the states on free atoms' orbitals, made orthogonal by Löwdin's method, and our own script averages over energy, so counts and shares are approximate.", "A shell's centre is the mean energy of the middle 80% of its filled states, over all its element's atoms, and its marks are the means around their 10% and 90% points. Its count includes its share of the bonds, so a formally empty shell has one too.", "What a shell has below the lowest energy that is counted, as in the 2s bands of N, O and F, is left out, so its count can be short.", "Energies are from the Fermi level, and states are counted down to −12 eV. A shell may have gaps between its marks, so its centre is a mean and needn't be a level. Weight in a distant band can pull a mark far out, and the centre too.", "Densities of states are of both spins, and are converged to about 5%, except beside narrow peaks and in dips. Those at the Fermi level are averaged over about 0.1 eV, so beside a steep edge they take in its tail.", "The rest of the states lies in shells that aren't named, such as most elements' outer s, or in no orbital, as between the atoms. Most metals' empty p shells aren't projected on, so their neighbours' counts and shares take in part of that weight.", "These states are calculated without spin–orbit coupling, which would split Hf 5d."], "values": {"filled_shells": {"Hf 5d": {"electrons_per_atom": 3.0, "centre_eV": -2.71, "lower_mark_eV": -6.9, "upper_mark_eV": -0.5}, "Si 3p": {"electrons_per_atom": 3.0, "centre_eV": -3.16, "lower_mark_eV": -5.8, "upper_mark_eV": -1.5}, "N 2p": {"electrons_per_atom": 4.1, "centre_eV": -4.79, "lower_mark_eV": -6.3, "upper_mark_eV": -2.5}}, "states_at_the_fermi_level_per_eV_per_atom": 0.3, "mean_states_per_eV_per_atom_in_ranges_from_the_fermi_level": {"−1.5 to 0 eV": 0.44, "−0.3 to 0 eV": 0.4, "0 to 0.3 eV": 0.24, "0 to 1.5 eV": 0.37}, "shares_at_the_fermi_level_percent": {"Hf 5d": 83, "Si 3p": 9, "N 2p": 2, "the rest": 6}, "states_at_the_fermi_level_per_eV_per_atom_of_its_element": {"Hf 5d": 0.45, "Si 3p": 0.08, "N 2p": 0.062}}, "structure": {"cell": {"a": 7.799, "c": 5.526}, "sites": [["Hf", "4d", "1/3", "2/3", 0], ["Hf", "6g", 0.2352, 0, 0.25], ["Si", "6g", 0.5948, 0, 0.25], ["N", "2b", 0, 0, 0]], "relaxed_in": "r²SCAN", "starting_structure": "a calculated one from the Materials Project"}, "ground_state": {"method": "r²SCAN", "program": "our DFT code", "energy_above_hull_meV_per_atom": 0, "magnetic_order": "none"}, "notes_on_the_results": {"notes": ["Within 1.5 eV of the Fermi level the density of states, per eV and atom and averaged over about 0.1 eV, is highest (0.56) at −0.40 eV. Within 1.5 eV of the Fermi level it is lowest (0.21) at +0.20 eV."]}, "run_times": {"this_property": ["Our DFT code, r²SCAN single point with density of states (18 atoms, 252 k-points, 1,200-point k-mesh for the density of states): 63 s on 16 vCPUs (AMD EPYC)."]}}